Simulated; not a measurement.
{"formula": "BaLa3Mg4", "space_group": "Pmmm", "property": "electron–phonon coupling and superconductivity", "method": {"name": "An attempt at harmonic phonons and their coupling to the electrons by linear response in r²SCAN, without spin–orbit coupling, and then at the isotropic Eliashberg equations, with an assumed μ* of 0.13, the conventional value (arXiv:cond-mat/9604124), which we take at the phonons' root mean square energy", "program": "dft", "known_error": "In our tests, several metals that have been made had an imaginary phonon in PBEsol, and of the 48 that didn't, three had one in r²SCAN."}, "notes": ["The DFT code relaxed the crystal again in r²SCAN, where its volume is the same. Linear response gave its harmonic phonons and their coupling to the electrons, on a mesh that stands for a supercell 12 Å wide. The electrons' smearing of 0.4 eV, with which the phonons were calculated, can hide a weak charge-density wave. For the sums over the Fermi surface, the phonons and their coupling were interpolated onto a much denser mesh."], "caution": "Some of these results are doubtful; see the notes after them.", "values": {"electron_phonon_coupling_lambda": null, "superconducting_temperature_K": null}, "structure": {"cell": {"a": 4.049, "b": 5.759, "c": 11.547}, "sites": [["Ba", "1a", 0, 0, 0], ["La", "1c", 0, 0, 0.5], ["La", "2r", 0, 0.5, 0.2557], ["Mg", "1f", 0.5, 0.5, 0], ["Mg", "1h", 0.5, 0.5, 0.5], ["Mg", "2s", 0.5, 0, 0.2641]], "relaxed_in": "r²SCAN", "starting_structure": "a calculated one from the Alexandria database"}, "ground_state": {"method": "r²SCAN", "program": "dft", "energy_above_hull_meV_per_atom": 45, "magnetic_order": "none"}, "notes_on_the_results": {"notes": ["No value is given. Its phonons are real at the calculated wavevectors but come out imaginary between them, as they do in a crystal that is nearly unstable, or on a mesh that is too coarse. One such is 0.2i meV, which may be a real instability or the interpolation's fault. There were 4 runs, in which the phonons' mesh, the k-points and the Fermi surface's mesh stood for supercells of the following widths. At 12, 35 and 92 Å, the softest phonons depended much on their interpolation, and λ was 0.56. At 14, 28 and 113 Å, a calculated phonon was imaginary, at 0.7i meV. At 14, 42 and 113 Å, some phonons came out imaginary between the calculated wavevectors. At 17, 50 and 101 Å, the same happened. No larger mesh was tried, by our limits on a calculation's memory and time. The last run that gave numbers is the one at 12, 35 and 92 Å.", "The run's numbers follow all the same. They may be far off.", "Coupling: λ = 0.56, with 0.89 states per eV per atom at r²SCAN's Fermi level. The density of states is averaged over much less than 0.1 eV, and a mean over that range differs from it. The phonons that couple have a logarithmic mean of 7.8 meV and a root mean square of 11.8 meV, so λ⟨ω²⟩ = 79 meV². That product goes inversely as the mass of the atoms that move, so it weighs light atoms most, and compares the strength of scattering only between crystals of like masses. The highest phonon is 25.1 meV.", "Phonons under 7.7 meV give half of λ. By wavevector, the 39% of the zone that couples most strongly gives half. The three lowest of the 24 branches give 32%. By the atoms that move, Ba gives 0.11, La gives 0.27 and Mg gives 0.19.", "Transition: the isotropic Eliashberg equations give 0.94 K with an assumed repulsion of μ* = 0.13 at the phonons' root mean square energy, 1.5 K with 0.10 and 0.55 K with 0.16. McMillan's formula gives 1.1 K, and Allen and Dynes's 1.2 K.", "The anisotropic equations, which let the gap vary over the Fermi surface as it can in a clean crystal, and follow the density of states away from the Fermi level, give 0.94 K. At a quarter of that temperature, the middle 90% of the states at the Fermi level have gaps of 0.120 to 0.167 meV, a spread of 33% of their mean. With a transition under 1 K, that spread is unsure, and isn't among the values.", "The coupling makes the electrons 1 + λ = 1.56 times as heavy, and with that their heat capacity over the temperature is γ = 26.13 mJ/(mol K²) per formula unit. The bands alone give a plasma energy of E = 2.7 eV and a Fermi speed of v = 0.33 × 10⁶ m/s, in the mean over directions. Without defects, the London penetration depth is then ħc√(1 + λ)/E = 91 nm. Mitrović's fit gives a superconducting gap of Δ = 0.144 meV for the isotropic transition, and so a coherence length of ħv/(πΔ(1 + λ)) = 305 nm.", "With an eighth of the points on the mesh for the Fermi surface, λ comes out 14% higher, and the transition within 0.1 K. That is usually mostly the coarser mesh's own error, and no error bar. The full mesh's density of states is within 3% of the converged one. These numbers are from the run at 12, 35 and 92 Å. At q = (0, 0, 0.5), q = (0, 0.5, 0.5) and q = (0.5, 0.5, 0.5) in the reciprocal axes of the cell that is given, where a distortion would double the primitive cell, the phonons are merely interpolated, so an instability there could be missed. Plainly interpolated, some phonons would be imaginary, and only their correction on a finer mesh of k-points makes them real, so λ is rougher than usual."]}, "run_times": {"this_property": ["r²SCAN single point, 2 runs (8 atoms): 12 s (32 k-points) and 32 s (324 k-points) on 4 vCPUs (Intel Xeon).", "r²SCAN relaxation (8 atoms, 140 k-points, 2 steps): 7 s on 16 vCPUs (Intel Xeon).", "r²SCAN DFPT electron–phonon coupling with its ground state, Boltzmann resistivity and Eliashberg equations (8 atoms, 162 k-points, 6-point q-mesh, 3,072-point fine k- and q-mesh): 25 min on 60 vCPUs (Intel Xeon).", "r²SCAN DFPT electron–phonon coupling with its ground state, Boltzmann resistivity and Eliashberg equations, completed despite an imaginary phonon, 3 runs (8 atoms): from 36 min (486 k-points, 18-point q-mesh, 3,888-point fine k- and q-mesh) to 41 min (216 k-points, 8-point q-mesh, 4,096-point fine k- and q-mesh) on 60 vCPUs (Intel Xeon), summing to 2.0 h.", "Together these used 143 vCPU-hours."]}}